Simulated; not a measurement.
{"material": "amorphous SiO₂/largely crystalline HfO₂ with an oxide layer of 50% B and 50% Bi", "family": "dipole layers between amorphous silica and largely crystalline hafnia", "design": {"dopant": "Bi", "codopant": "B", "share": 50}, "added_cations_1e14_per_cm2": {"B": 3.63, "Bi": 3.63}, "method": "Learned potentials made this structure. NEP89 quenched the two films, and PET-MAD relaxed them, and then, with every mass set to 25 u, melted the middle of the stack at 5000 K, held it at 3200 K for 4.5 ps, cooled it to 1400 K in 9 ps and then to 100 K, and relaxed it. r²SCAN at 500 eV (PAW, Γ point, dipole correction) then relaxed it for up to 12 steps, towards 0.12 eV/Å. Atoms tagged 0 stayed where the potentials put them, and those tagged 2 moved as one body. The undoped stacks' and crystalline oxides' values were calculated beforehand in the DFT code, with the same PAW files. A threshold shift is the vacuum step of a blank, which is the same stack with a layer of HfO₂, less this stack's.", "check_against_measurements": "This method missed its check: for six elements, differences between mean shifts were 0.32 V off, where 0.25 was allowed and predicting no change gives 0.44. That supports a large change's direction, and not its size. The other quantities are unchecked. No measured shift was compared for B. No measured shift was compared for Bi.", "limits": "There is no silicon channel, gate metal or fixed charge, and the layer was put at the interface by hand. The potentials have no explicit long-range electrostatics. PET-MAD's energies favour large dipoles more than r²SCAN's do, so it probably exaggerates differences between layers. The slab's free faces can set its gap. The melt's height is fixed by an assumed volume for each oxide, which the added thickness mostly repeats.", "note": "This is one small glass. Its step scatters from glass to glass by 0.6 to 1.2 V, depending on the layer, so only the mean of many is a prediction. A state's shares are as the DFT code divides it among the atoms, and another division would give other shares.", "zero_of_the_shifts": "The blank only adds HfO₂ to HfO₂, which should shift nothing, yet its vacuum step lies 0.26 ± 0.05 V from that of the stack with no layer, for an unknown cause. So the zero of these shifts is unsure by about that much, and those from the blank were mostly more negative than the measured ones.", "threshold_shift_of_all_cells_V": {"mean": -0.601, "standard_error": 0.066, "cells": 128, "mean_from_the_stack_with_no_layer": -0.336}, "r2SCAN": {"vacuum_step_hafnia_less_silica_eV": -1.559, "slab_gap_eV": 4.145, "highest_filled_state_shares": {"Si": 0.03, "O": 0.8, "Hf": 0.01, "Bi": 0.15, "B": 0.01}, "lowest_empty_state_shares": {"Si": 0.02, "O": 0.46, "Hf": 0.09, "Bi": 0.42, "B": 0.01}, "threshold_shift_V": 0.311, "largest_force_left_eV_per_angstrom": 0.194, "dopants": {"B": {"effective_coordination_number": 2.98, "oxygen_bond_angstrom": 1.372, "share_of_its_oxygens_on_Si": 0.17, "share_of_its_oxygens_on_Hf": 0.75}, "Bi": {"effective_coordination_number": 3.76, "oxygen_bond_angstrom": 2.198, "share_of_its_oxygens_on_Si": 0.47, "share_of_its_oxygens_on_Hf": 0.59}}, "Si_O_Si_bridges": 42, "oxygens_on_one_Si": 12, "O_O_bonds": 0}, "structure_from_the_learned_potentials": {"cell_angstrom": [10.5, 10.5, 29.0], "elements": "Si O O O O O O Si O Si O O Si O Si Si O O O O O O O Si O Si Si Si O Si O O Si O Si O O O Si Si O O O O O O Si Si O O O O O O Si Si O O O O O Si Si O O O O Si O Si O Si Hf O O Hf O O Hf Hf Hf O O Hf O O Hf O O O O O O Hf Hf O O Hf O O O O O O O O Hf O O Hf O O Hf Hf O O Hf O O O O O O Hf O Hf O O O Hf O O O Hf Hf Hf Hf O O O O O Hf Hf Bi B Bi O O O O B O O B O Bi O O O O O B Bi", "tags": "11101010101011101001100101010110001111101001011000011100110100110100000121111222111222112121221211121112111222122122121122212111121221212121222211111111111111111111", "positions_angstrom": [[7.616, 4.706, 13.928], [0.799, 9.754, 11.26], [2.502, 2.979, 16.924], [4.388, 4.452, 6.089], [2.577, 7.949, 11.622], [7.135, 4.186, 6.022], [2.36, 3.916, 14.351], [8.097, 5.47, 6.398], [4.451, 1.901, 11.884], [2.338, 1.19, 5.834], [5.931, 1.164, 9.828], [5.652, 2.505, 7.467], [5.821, 7.432, 9.673], [7.104, 6.453, 9.897], [9.987, 6.588, 13.581], [0.326, 8.301, 8.459], [8.624, 9.711, 11.445], [5.387, 7.601, 8.067], [7.51, 8.94, 7.0], [6.485, 0.092, 12.574], [4.585, 7.315, 13.159], [2.685, 3.723, 7.802], [7.8, 0.941, 7.591], [1.8, 4.701, 13.001], [9.202, 10.196, 5.445], [4.38, 1.125, 10.482], [0.176, 9.542, 5.776], [3.711, 6.83, 11.868], [9.549, 5.746, 5.697], [2.112, 2.677, 15.39], [9.984, 7.704, 12.396], [5.148, 8.707, 5.805], [6.307, 1.23, 8.238], [0.181, 9.492, 7.39], [2.234, 9.189, 10.632], [6.496, 5.877, 14.203], [9.799, 8.2, 9.704], [4.589, 6.775, 10.507], [7.415, 5.041, 9.149], [5.132, 10.328, 6.061], [8.911, 5.415, 13.249], [1.743, 5.409, 5.861], [5.978, 4.854, 8.303], [3.069, 5.38, 12.222], [0.517, 6.892, 7.668], [3.498, 2.011, 9.49], [6.036, 7.39, 13.864], [0.481, 6.482, 6.094], [0.49, 7.967, 5.309], [2.345, 2.781, 5.376], [3.814, 0.568, 5.516], [6.268, 8.822, 10.447], [1.798, 8.641, 9.169], [0.889, 3.796, 12.04], [2.765, 4.144, 6.231], [6.256, 7.944, 6.736], [8.108, 3.916, 10.075], [7.114, 8.082, 12.859], [8.501, 5.274, 7.973], [3.508, 10.214, 10.613], [6.557, 0.323, 5.399], [7.849, 10.387, 6.329], [7.071, 9.329, 11.781], [9.666, 7.162, 15.067], [1.267, 0.123, 5.204], [0.864, 2.549, 9.349], [5.297, 0.058, 7.687], [2.272, 2.344, 8.547], [1.971, 1.234, 7.417], [5.749, 4.013, 6.913], [7.004, 6.656, 6.118], [9.949, 8.813, 11.221], [9.961, 2.208, 23.361], [2.453, 0.368, 20.185], [9.814, 4.914, 17.532], [3.548, 9.132, 19.573], [7.354, 7.569, 20.145], [3.564, 3.957, 23.787], [2.121, 7.456, 22.266], [4.712, 5.705, 23.354], [7.296, 9.379, 19.148], [6.755, 4.058, 20.13], [4.574, 7.511, 20.103], [9.96, 5.708, 23.369], [5.961, 5.706, 21.769], [6.003, 0.455, 23.735], [9.43, 1.78, 19.792], [6.208, 7.76, 17.9], [8.812, 7.459, 23.796], [2.786, 0.173, 17.74], [8.815, 0.464, 23.796], [0.546, 2.226, 15.246], [8.813, 3.956, 23.791], [4.71, 9.203, 23.359], [1.876, 9.393, 16.48], [0.711, 9.201, 21.784], [7.298, 0.68, 20.208], [8.053, 3.996, 17.33], [5.942, 3.386, 17.627], [0.754, 3.959, 23.734], [9.528, 3.747, 20.03], [1.646, 7.446, 15.9], [2.004, 7.888, 20.106], [3.239, 9.204, 21.972], [9.275, 10.046, 19.46], [0.517, 8.685, 17.816], [2.33, 1.959, 18.785], [8.491, 2.209, 21.972], [0.755, 0.458, 23.734], [7.377, 7.458, 22.262], [7.926, 4.099, 15.412], [3.563, 7.456, 23.786], [9.962, 9.207, 23.371], [0.422, 5.007, 19.557], [8.49, 9.21, 21.985], [3.235, 5.706, 21.97], [10.444, 6.828, 17.001], [0.718, 2.207, 21.778], [1.925, 3.766, 20.041], [7.225, 5.739, 17.962], [0.709, 5.71, 21.782], [3.242, 2.205, 21.977], [6.004, 3.962, 23.734], [6.237, 2.282, 19.536], [3.564, 0.454, 23.79], [5.878, 6.161, 19.701], [7.247, 10.021, 17.161], [8.05, 2.244, 18.398], [6.019, 8.299, 15.225], [7.378, 0.459, 22.267], [5.312, 10.06, 18.845], [8.489, 5.709, 21.981], [6.003, 7.452, 23.73], [0.144, 8.597, 19.781], [7.374, 3.959, 22.262], [5.225, 9.413, 16.775], [4.71, 2.206, 23.366], [0.401, 1.735, 18.581], [5.964, 2.212, 21.784], [9.992, 6.836, 19.394], [0.754, 7.458, 23.744], [5.964, 9.202, 21.777], [2.126, 3.956, 22.261], [2.127, 0.455, 22.263], [8.411, 9.5, 15.458], [4.813, 3.813, 18.26], [9.931, 2.855, 10.811], [3.555, 9.685, 15.295], [1.583, 5.857, 17.96], [3.066, 1.473, 14.806], [8.928, 1.103, 15.239], [3.901, 0.527, 15.318], [0.368, 10.338, 15.529], [3.584, 8.253, 17.583], [10.281, 1.095, 15.333], [7.119, 3.54, 12.934], [3.219, 6.216, 16.775], [4.294, 2.77, 19.066], [4.476, 5.113, 18.478], [0.952, 5.93, 13.612], [5.124, 0.76, 15.862], [8.498, 7.693, 17.281], [7.354, 7.056, 17.606], [5.823, 1.914, 13.424]]}, "structure_after_r2SCAN": {"cell_angstrom": [10.5, 10.5, 29.0], "elements": "Si O O O O O O Si O Si O O Si O Si Si O O O O O O O Si O Si Si Si O Si O O Si O Si O O O Si Si O O O O O O Si Si O O O O O O Si Si O O O O O Si Si O O O O Si O Si O Si Hf O O Hf O O Hf Hf Hf O O Hf O O Hf O O O O O O Hf Hf O O Hf O O O O O O O O Hf O O Hf O O Hf Hf O O Hf O O O O O O Hf O Hf O O O Hf O O O Hf Hf Hf Hf O O O O O Hf Hf Bi B Bi O O O O B O O B O Bi O O O O O B Bi", "tags": "11101010101011101001100101010110001111101001011000011100110100110100000121111222111222112121221211121112111222122122121122212111121221212121222211111111111111111111", "positions_angstrom": [[7.378, 4.787, 13.649], [0.722, 9.81, 11.179], [2.082, 2.939, 16.403], [4.388, 4.452, 6.089], [2.499, 8.015, 11.614], [7.135, 4.186, 6.022], [2.166, 3.747, 13.863], [8.097, 5.47, 6.398], [4.476, 1.705, 11.992], [2.338, 1.19, 5.834], [5.912, 1.169, 9.834], [5.652, 2.505, 7.467], [5.782, 7.41, 9.644], [7.059, 6.43, 9.916], [9.766, 6.522, 13.323], [0.326, 8.301, 8.459], [8.557, 9.707, 11.374], [5.387, 7.601, 8.067], [7.51, 8.94, 7.0], [6.52, -0.104, 12.691], [4.407, 7.075, 13.044], [2.685, 3.723, 7.802], [7.8, 0.941, 7.591], [1.531, 4.675, 12.67], [9.202, 10.196, 5.445], [4.36, 1.127, 10.506], [0.176, 9.542, 5.776], [3.539, 6.792, 11.705], [9.549, 5.746, 5.697], [1.643, 2.617, 14.899], [9.95, 7.68, 12.215], [5.148, 8.707, 5.805], [6.307, 1.23, 8.238], [0.181, 9.492, 7.39], [2.182, 9.236, 10.605], [6.426, 5.983, 14.236], [9.726, 8.228, 9.621], [4.488, 6.803, 10.405], [7.401, 5.034, 9.14], [5.132, 10.328, 6.061], [8.67, 5.415, 12.893], [1.743, 5.409, 5.861], [5.978, 4.854, 8.303], [2.755, 5.397, 11.886], [0.517, 6.892, 7.668], [3.469, 2.064, 9.559], [5.857, 7.36, 13.658], [0.481, 6.482, 6.094], [0.49, 7.967, 5.309], [2.345, 2.781, 5.376], [3.814, 0.568, 5.516], [6.203, 8.853, 10.329], [1.78, 8.627, 9.163], [0.549, 3.895, 11.695], [2.765, 4.144, 6.231], [6.256, 7.944, 6.736], [8.049, 3.838, 10.002], [6.972, 7.906, 12.604], [8.501, 5.274, 7.973], [3.456, 10.232, 10.559], [6.557, 0.323, 5.399], [7.849, 10.387, 6.329], [7.014, 9.26, 11.674], [9.279, 7.139, 14.735], [1.267, 0.123, 5.204], [0.829, 2.514, 9.271], [5.297, 0.058, 7.687], [2.272, 2.344, 8.547], [1.971, 1.234, 7.417], [5.749, 4.013, 6.913], [7.004, 6.656, 6.118], [9.894, 8.842, 11.118], [9.607, 2.263, 22.786], [2.049, 0.387, 19.604], [9.531, 5.062, 17.049], [3.203, 9.148, 19.022], [6.996, 7.641, 19.58], [3.209, 4.012, 23.213], [1.766, 7.511, 21.691], [4.357, 5.76, 22.779], [6.991, 9.45, 18.534], [6.441, 4.105, 19.528], [4.218, 7.543, 19.567], [9.605, 5.762, 22.795], [5.607, 5.761, 21.194], [5.649, 0.51, 23.161], [9.122, 1.85, 19.248], [5.838, 7.874, 17.359], [8.457, 7.514, 23.222], [2.583, 0.219, 17.163], [8.46, 0.519, 23.221], [0.033, 2.38, 14.706], [8.458, 4.011, 23.217], [4.356, 9.258, 22.785], [1.48, 9.618, 15.886], [0.356, 9.256, 21.21], [6.955, 0.727, 19.646], [7.787, 4.1, 16.936], [5.651, 3.446, 17.042], [0.4, 4.014, 23.16], [9.199, 3.839, 19.409], [1.261, 7.665, 15.383], [1.659, 7.923, 19.568], [2.884, 9.259, 21.397], [8.942, 10.15, 18.89], [0.285, 8.877, 17.337], [2.013, 2.015, 18.262], [8.136, 2.264, 21.398], [0.4, 0.512, 23.16], [7.022, 7.513, 21.688], [7.762, 3.985, 15.014], [3.209, 7.51, 23.212], [9.608, 9.262, 22.797], [0.114, 5.112, 18.99], [8.135, 9.265, 21.41], [2.881, 5.761, 21.396], [10.118, 7.005, 16.575], [0.363, 2.261, 21.204], [1.589, 3.825, 19.472], [6.922, 5.874, 17.395], [0.355, 5.765, 21.208], [2.888, 2.26, 21.403], [5.65, 4.017, 23.16], [5.899, 2.313, 18.952], [3.209, 0.509, 23.216], [5.532, 6.234, 19.116], [6.818, 10.234, 16.575], [7.734, 2.286, 17.861], [5.752, 8.467, 14.829], [7.023, 0.514, 21.693], [4.975, 10.145, 18.345], [8.134, 5.764, 21.407], [5.649, 7.507, 23.156], [-0.18, 8.733, 19.247], [7.02, 4.014, 21.688], [4.807, 9.601, 16.291], [4.356, 2.261, 22.792], [0.085, 1.774, 18.033], [5.61, 2.267, 21.209], [9.686, 6.966, 18.855], [0.399, 7.513, 23.169], [5.61, 9.257, 21.203], [1.771, 4.01, 21.687], [1.772, 0.51, 21.689], [7.967, 9.606, 14.85], [4.514, 3.889, 17.648], [9.783, 2.674, 10.619], [3.24, 9.585, 14.721], [1.284, 5.982, 17.41], [2.266, 1.166, 14.4], [8.451, 1.216, 14.417], [3.406, 0.454, 14.652], [-0.192, 10.51, 15.136], [3.249, 8.325, 17.05], [9.768, 1.243, 14.75], [6.604, 3.845, 12.618], [2.861, 6.38, 16.154], [3.97, 2.847, 18.447], [4.173, 5.192, 17.834], [0.7, 5.797, 13.499], [4.59, 0.895, 15.148], [8.147, 7.932, 16.908], [7.015, 7.206, 17.1], [6.012, 1.934, 13.397]]}, "run_times": ["melt and quench of 2 cells with the learned potential PET-MAD, 64 runs (164 atoms): 2,165 to 8,249 s each on 4 vCPUs (AMD EPYC, Intel Xeon).", "r²SCAN relaxation, 128 runs (164 atoms): 113 to 926 s each on 16 vCPUs (AMD EPYC, Intel Xeon).", "HSE06 single point, 4 runs (164 atoms): 850 to 1,168 s each on 16 vCPUs (Intel Xeon)."]}